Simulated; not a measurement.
{"formula": "BaPtGe", "space_group": "P2_13", "property": "electric field gradients and quadrupole couplings", "method": {"name": "r²SCAN", "program": "dft", "known_error": "In our tests on 74 crystals, 83 quadrupole couplings of various elements lay typically 10% from the measured ones, and within 25% four times in five, though small ones can be far off."}, "notes": ["The gradients are for atoms at rest. Vzz is the tensor's principal value of largest size. A coupling is the size of eQVzz/h, for the isotope's tabulated quadrupole moment Q (Stone, IAEA, INDC(NDS)-0833, 2021).", "Spin–orbit coupling is left out, which can move the gradients at and beside Pt. In our tests it moved some heavy elements' by next to nothing, and Bi's in Bi₂Se₃ by over half."], "caution": "Some of these results are doubtful; see the notes after them.", "structure": {"cell": {"a": 6.791}, "sites": [["Ba", "4a", 0.1123, 0.1123, 0.1123], ["Pt", "4a", 0.8412, 0.8412, 0.8412], ["Ge", "4a", 0.4073, 0.4073, 0.4073]], "relaxed_in": "r²SCAN", "starting_structure": "a measured one from the Crystallography Open Database"}, "values": {"sites": {"Ba": {"Vzz_1e21_V_per_m2": -4.32, "asymmetry": 0.0, "Vzz_axis": "along ⟨111⟩ (along its bonds to Ge and Pt)", "isotope": "137Ba", "quadrupole_coupling_size_MHz": 24.7, "highest_NQR_line_MHz": 12.3}, "Pt": {"Vzz_1e21_V_per_m2": null}, "Ge": {"Vzz_1e21_V_per_m2": 9.82, "asymmetry": 0.0, "isotope": "73Ge", "quadrupole_coupling_size_MHz": 46.5, "highest_NQR_line_MHz": 7.75}}}, "ground_state": {"method": "r²SCAN", "program": "dft", "energy_above_hull_meV_per_atom": 0, "magnetic_order": "none"}, "notes_on_the_results": {"notes": ["In 10²¹ V/m², Vzz comes out as +34.0 (asymmetry 0.00) at Pt. That isn't given as a value, since it's what is left of large parts that cancel, on which our codes have disagreed.", "At Ge, a coarser mesh of k-points may change the gradient by up to a quarter, or by 0.04 × 10²¹ V/m² where it is small."]}, "run_times": {"this_property": ["r²SCAN single point with electric field gradients (12 atoms, 686 k-points): 13 s on 16 vCPUs (AMD EPYC).", "r²SCAN single point with electric field gradients (12 atoms, 250 k-points): 30 s on 4 vCPUs (Intel Xeon).", "Together these used 5.5 vCPU-minutes."]}}